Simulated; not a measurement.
{"formula": "Mg3Au4Al", "space_group": "P4/mmm", "property": "electric field gradients and quadrupole couplings", "method": {"name": "r²SCAN", "program": "dft", "known_error": "These runs use's own PAW data, which differ from the ground state's."}, "notes": ["The gradients are for atoms at rest. Vzz is the tensor's principal value of largest size. A coupling is the size of eQVzz/h, for the isotope's tabulated quadrupole moment Q (Stone, IAEA, INDC(NDS)-0833, 2021). A site's number counts its element's sites in the structure's order.", "Spin–orbit coupling is left out, which can move the gradients at and beside Au. In our tests it moved some heavy elements' by next to nothing, and Bi's in Bi₂Se₃ by over half."], "caution": "Some of these results are doubtful; see the notes after them.", "structure": {"cell": {"a": 4.542, "c": 6.623}, "sites": [["Mg", "1a", 0, 0, 0], ["Mg", "1b", 0, 0, 0.5], ["Mg", "1c", 0.5, 0.5, 0], ["Au", "4i", 0, 0.5, 0.2606], ["Al", "1d", 0.5, 0.5, 0.5]], "relaxed_in": "r²SCAN", "starting_structure": "a calculated one from the Alexandria database"}, "values": {"sites": {"Mg1": {"Vzz_1e21_V_per_m2": -0.19, "asymmetry": 0.0, "isotope": "25Mg", "quadrupole_coupling_size_MHz": 0.937, "highest_NQR_line_MHz": 0.281}, "Mg2": {"Vzz_1e21_V_per_m2": -0.19, "asymmetry": 0.0, "isotope": "25Mg", "quadrupole_coupling_size_MHz": 0.899, "highest_NQR_line_MHz": 0.27}, "Mg3": {"Vzz_1e21_V_per_m2": 0.2, "asymmetry": 0.0, "isotope": "25Mg", "quadrupole_coupling_size_MHz": 0.976, "highest_NQR_line_MHz": 0.293}, "Au": {"Vzz_1e21_V_per_m2": -3.13, "asymmetry": 0.25, "Vzz_axis": "at right angles to c", "isotope": "197Au", "quadrupole_coupling_size_MHz": 41.4, "highest_NQR_line_MHz": 20.9}, "Al": {"Vzz_1e21_V_per_m2": 0.47, "asymmetry": 0.0, "isotope": "27Al", "quadrupole_coupling_size_MHz": 1.67, "highest_NQR_line_MHz": 0.502}}}, "ground_state": {"method": "r²SCAN", "program": "dft", "energy_above_hull_meV_per_atom": 17, "magnetic_order": "none"}, "notes_on_the_results": {"notes": ["At Au, a coarser mesh of k-points changes the gradient by 6%.", "By Löwdin's projections in the DFT code, Au's d orbitals hold 9.77 electrons, and dxy + dx²−y² − (dxz + dyz)/2 − dz² is +0.03, with z along the axis of Vzz. These counts move charge from anions to cations, so they compare only between sites with like neighbours, and to about 0.03 electron. A positive imbalance makes Vzz more positive, but uneven p orbitals, which aren't counted, often outweigh it.", "The gradient at Au is less sure than the known error says. Those of linear gold(I) were 11 to 38% too small, and those of square-planar gold(III) up to 1.9 mm/s off, most of all where the measured one is near zero.", "At Mg1, Mg2, Mg3 and Al, a coarser mesh of k-points may change the gradient by up to a quarter, or by 0.04 × 10²¹ V/m² where it is small."]}, "run_times": {"this_property": ["r²SCAN single point with electric field gradients (8 atoms, 2,916 k-points): 81 s on 4 vCPUs (Intel Xeon).", "r²SCAN single point with electric field gradients on a coarser k-mesh as a check (8 atoms, 1,372 k-points): 36 s on 4 vCPUs (Intel Xeon).", "r²SCAN single point (8 atoms, 640 k-points): 19 s on 4 vCPUs (AMD EPYC).", "Together these used 9.1 vCPU-minutes."]}}